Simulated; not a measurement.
{"formula": "SrCu4Sn2", "space_group": "I4/mcm", "property": "relaxed structure and formation energy", "method": {"name": "r²SCAN", "program": "dft", "known_error": "On alloys and other crystals with few anions or none in our tests, it missed measured formation enthalpies by 0.05 eV per atom and volumes by 1.5% on average. Its competing phases and elements may have used one too. Put on one zero, their energies agreed within 0.13 meV per atom in nine of ten, but about one magnetic run in fifty ended in another state."}, "notes": ["A learned potential took the relaxation's first steps, and DFT finished it. No distortion of lower symmetry was looked for, except any that an order of spins or orbitals brings, so the crystal may be unstable against one.", "The values with spin–orbit coupling rest on a further run, with no atom moved. All the others leave it out.", "The hull is built from a list of measured and predicted phases of these elements, in the same method. Most of those were relaxed by a learned potential and then loosely by DFT, which in a few left the potential's cell as it was.", "In our tests the cohesive energies of 22 transition metals missed by 0.4 eV per atom on average, and a compound carries its elements' errors in proportion.", "The states at the Fermi level are averaged over about 0.1 eV.", "Our list of phases has no other structure of this formula, so none was compared.", "r²SCAN puts grey tin, the reference for Sn, about 0.1 eV per atom too far below white tin, the metal (against the real difference in Mehl et al., arXiv:2010.07168). So a metal's formation energy can be about 0.1 eV too high for each Sn atom, as our fit to measured intermetallics also finds, with a wide scatter. That changes its energy above the hull only where elemental Sn is a competing phase."], "values": {"formation_energy_eV_per_atom": -0.233, "energy_above_hull_meV_per_atom": 34, "cohesive_energy_eV_per_atom": 3.65, "band_gap_eV": 0.0, "states_at_fermi_level_per_eV_per_atom": 0.29, "unenhanced_sommerfeld_coefficient_mJ_per_K2_per_mol_of_atoms": 0.69, "density_g_per_cm3": 7.43, "volume_Å3_per_atom": 18.5, "magnetic_order": "none", "formation_energy_with_spin_orbit_eV_per_atom": -0.232, "band_gap_with_spin_orbit_eV": 0.0, "states_at_fermi_level_with_spin_orbit_per_eV_per_atom": 0.29, "dimensions_of_bonding": 3, "is_polar": false, "nearest_neighbours_Å": {"Cu–Cu": 2.48, "Cu–Sn": 2.65, "Sr–Cu": 3.27}, "neighbours": {"Sr": "8 Cu at 3.27 Å, 8 Sn at 3.62 Å and 2 Sr at 3.87 Å", "Cu": "5 Cu (3 at 2.48 to 2.59 and 2 at 3.03 to 3.09 Å), 4 Sn (1 at 2.65, 1 at 2.67 and 2 at 2.73 Å) and 2 Sr at 3.27 Å", "Sn": "8 Cu (2 at 2.65, 2 at 2.67 and 4 at 2.73 Å) and 4 Sr at 3.62 Å"}, "shortest_distances_of_other_pairs_Å": {"Sn–Sn": 3.77}, "lowest_mixture_of_other_formulas": [{"formula": "SrCu2Sn2", "space_group": "C2/m", "share_of_atoms": 0.714, "formation_energy_eV_per_atom": -0.374, "structure_is_from": "the Materials Project"}, {"formula": "Cu", "share_of_atoms": 0.286}], "energy_above_that_mixture_meV_per_atom": 34}, "structure": {"cell": {"a": 8.182, "c": 7.737}, "sites": [["Sr", "4a", 0, 0, 0.25], ["Cu", "16l", 0.1334, 0.6334, 0.1605], ["Sn", "8h", 0.3372, 0.8372, 0]], "relaxed_in": "r²SCAN", "before_relaxation": {"source": "a calculated one from the Materials Project", "space_group": "I4/mcm", "cell": {"a": 8.21, "c": 7.834}, "sites": [["Sr", "4a", 0, 0, 0.25], ["Cu", "16l", 0.1356, 0.6356, 0.161], ["Sn", "8h", 0.3394, 0.8394, 0]]}}, "notes_on_the_results": {"notes": ["The formation energy is relative to fcc Sr (ferromagnetic in r²SCAN, unlike the real metal; the moments lower it by about 8 meV per atom), fcc Cu and grey Sn.", "The relaxed crystal is itself among the listed phases, one from the Materials Project, and the Materials Project or the COD lists a sample in its space group.", "No lower state came from starting with parallel spins.", "Its electrons could fill whole bands, but these overlap the next by at least 1.61 eV."]}, "run_times": {"relaxation_and_ground_state": ["r²SCAN single point, 5 runs (14 atoms): from 8 s (5×5×5 k-mesh, light settings) to 20 s (7×7×7 k-mesh) on 4 vCPUs (AMD EPYC), summing to 68 s.", "r²SCAN relaxation, 2 runs (14 atoms, 4 steps): 11 s (192 k-points) and 13 s (7×7×7 k-mesh) on 16 vCPUs (AMD EPYC).", "r²SCAN single point with band energies (14 atoms, 192 k-points, bands at 84 k-points): 13 s on 16 vCPUs (AMD EPYC).", "r²SCAN single point with density of states (14 atoms, 5×5×5 k-mesh, 10×10×10 k-mesh for the density of states): 9 s on 16 vCPUs (AMD EPYC).", "r²SCAN+SOC single point with density of states (14 atoms, 5×5×5 k-mesh, 10×10×10 k-mesh for the density of states): 47 s on 16 vCPUs (AMD EPYC).", "Together these used 29 vCPU-minutes."]}}